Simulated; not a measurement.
{"formula": "Sr2HfGeO6", "space_group": "P4/mmm", "property": "spin–orbit splittings at the band edges", "method": {"name": "r²SCAN with spin–orbit coupling", "program": "dft", "known_error": "In our tests on 11 semiconductors with no atom heavier than tellurium, r²SCAN's split-off energies were typically 5% under the measured ones (in Carrier and Wei, arXiv:cond-mat/0403409), while its gaps are usually too narrow, and its spin splittings have had only one test against measurement (Sakano et al., arXiv:1205.3005)."}, "notes": ["The bands, and so the gap, were made self-consistent with spin–orbit coupling, with no atom moved.", "The crystal has an inversion, which with time reversal keeps every level twofold, so no band's spins are split.", "The remaining notes are on the crystal's structure and ground state.", "The gap in r²SCAN is typically 20 to 30% too narrow, by our tests."], "values": {"r²SCAN_gap_without_the_coupling_eV": 2.9, "r²SCAN_gap_with_the_coupling_eV": 2.89, "valence_top_at": "M", "conduction_bottom_at": "Γ", "valence_spin_splitting_meV": 0, "valence_spin_splitting_coefficient_α_eV_Å": 0, "conduction_spin_splitting_meV": 0, "conduction_spin_splitting_coefficient_α_eV_Å": 0}, "structure": {"cell": {"a": 4.02, "c": 7.783}, "sites": [["Sr", "2g", 0, 0, 0.2667], ["Hf", "1c", 0.5, 0.5, 0], ["Ge", "1d", 0.5, 0.5, 0.5], ["O", "2e", 0, 0.5, 0.5], ["O", "2f", 0, 0.5, 0], ["O", "2h", 0.5, 0.5, 0.267]], "relaxed_in": "r²SCAN", "starting_structure": "a calculated one from the Alexandria database"}, "ground_state": {"method": "r²SCAN", "program": "dft", "energy_above_hull_meV_per_atom": 69, "magnetic_order": "none"}, "notes_on_the_results": {"notes": ["Without the coupling, neither edge is a threefold level that lies clear of the other bands, so no split-off energy is given."]}, "run_times": {"this_property": ["r²SCAN+SOC single point with band energies (10 atoms, 64 k-points, with a search for the band edges over many further k-points): 8 s on 16 vCPUs (AMD EPYC)."]}}